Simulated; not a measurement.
{"material": "TiAl(101) on SrF₂(111) (fluorite structure)", "family": "metal films on oxides and halides", "design": {"metal": "TiAl(101)", "substrate": "SrF2(111)"}, "interface": "TiAl(101) on SrF₂(111) (fluorite structure)", "metal_structure": "L1₀", "model": "A clean film on a clean face, at 0 K. It is strained to a common cell with at least six of its atoms to a layer, and never to a smaller one or a multiple of that, even where the two lattices match, so it usually meets the face at many different sites. The work of adhesion is the work to part them, or twice the metal's surface energy if that is less. The contact angle follows from it by the Young–Dupré equation.", "method": "r²SCAN+rVV10 with PAW at 450 eV, in the DFT code. The learned potential PET-MAD searched for the face's reconstruction and the film's placing, and DFT relaxed the lowest that it found, with the ceramic's lower half held and the film's outer layers rigid. There is no dipole correction. Each material's crystal and surface energy, and an insulator's band edges, were calculated once beforehand, and aren't among this design's timed runs.", "check_against_measurements": {"summary": "The work of adhesion was compared with published wetting, mostly read at second hand (Harding 1970, Ogino 1973, Li 1992, Gladkikh 2015, and others). Nearly all is of liquid drops, whose works were divided by 0.78, the median ratio of the liquids' measured tensions to the calculated surface energies. On 46 pairs, changes were 0.73 J/m² off, against 0.84 for predicting none, but changes of substrate alone were no better than predicting none, and Fe, Co and Ni on silica came out about 1 J/m² too low. So the least change is supported only for a change of metal. A single contact angle, fitted to all pairs, does better, at 0.60. Pairs that reacted in the laboratory were left out, though some are allowed here, such as Ti on MgO. The angle was not scored, and the height and the barrier are unchecked. Three pairs that were found later, on Y₂O₃ and BaTiO₃, were missed by 0.4 to 0.6 J/m², and leave those figures nearly as they are. Only 16 of the listed crystals were compared, so the rest are unchecked, as are films of Sb, Bi and compounds.", "properties": {"work of adhesion": {"bar": "missed, with an error in a change of 0.73 J/m² where at most 0.45 was allowed, and 73% of signs right where 80% were needed", "least_change_taken_as_resolved": "0.8 J/m²"}}, "failed": {"a work of adhesion's change between two substrates": "an error in a change of 0.68 J/m², against a bar of 0.45 and 0.60 for predicting no change"}}, "known_limit": "The work to part is the strained film's, while the metal's surface energy is the unstrained one. The contact angle, the cap on the work of adhesion and any interface energy therefore mix the two, and may be biased where the strain changes the film's area by over 5%, as it does in this cell. The size of that bias wasn't calculated.", "warnings": ["The film is perfectly ordered, and none of its elements is let gather at a face. Its contact angle is only formal."], "caution": "Some of these results are doubtful; see the notes after them.", "work_of_adhesion_J_per_m2": 0.68, "work_to_part_J_per_m2": 0.68, "work_to_part_before_sides_relax_J_per_m2": 1.57, "work_to_part_by_PET_MAD_J_per_m2": 0.46, "given_back_as_sides_relax_J_per_m2": {"film": 0.22, "ceramic": 0.66}, "contact_angle_degrees": 132, "metal_surface_energy_J_per_m2": 2.05, "ceramic_surface_energy_mean_of_both_faces_J_per_m2": 0.53, "first_layer_above_highest_ceramic_atom_angstrom": 2.01, "first_layer_to_nearest_ceramic_atom": {"Al–F": {"least_angstrom": 3.12, "mean_angstrom": 3.34, "film_atoms": 8, "film_atoms_near_the_least": 6, "near_means_within_angstrom": 0.35}, "Al–Sr": {"least_angstrom": 3.52, "mean_angstrom": 3.71, "film_atoms": 8, "film_atoms_near_the_least": 7, "near_means_within_angstrom": 0.35}, "Ti–F": {"least_angstrom": 1.97, "mean_angstrom": 2.52, "film_atoms": 8, "film_atoms_near_the_least": 5, "near_means_within_angstrom": 0.35}, "Ti–Sr": {"least_angstrom": 3.57, "mean_angstrom": 3.71, "film_atoms": 8, "film_atoms_near_the_least": 7, "near_means_within_angstrom": 0.35}}, "in_the_top_angstrom_of_a_cell_of_the_bare_face": "1 F and 1 Sr", "area_angstrom2": 100.7, "film_principal_strains": [-0.0394, -0.0535], "angle_as_laid_between_film_shortest_in_plane_bond_and_face_shortest_repeat_degrees": 19.1, "k_mesh": [3, 3, 1], "electron_barrier_with_HSE06_edges_eV": 2.86, "ceramic_HSE06_gap_on_its_mesh_eV": 9.11, "barrier_range_over_the_middle_atoms_eV": 0.54, "barrier_definition": "The bulk's HSE06 conduction edge, lined up on the electrostatic potential at the slab's middle atoms, less the slab's r²SCAN+rVV10 Fermi level. The range is the span of those atoms' line-ups. That span is between single sites of a thin, relaxed slab, and isn't the mean's error. In 173 test designs the innermost atoms alone moved the mean by at most about 0.25 eV.", "bulk_HSE06_and_r2SCAN_edges_seconds_on_16_CPUs": 8, "crystals": ["TiAl is indexed in P4/mmm, with a = 2.806 Å, c = 4.057 Å, as DFT relaxed it. It started from the Materials Project's entry mp-1953, which PET-MAD relaxed first."], "structure_relaxed_by_PET_MAD": {"cell_angstrom": [[-10.188, 3.529, 0.0], [-8.151, -7.059, 0.0], [0.0, 0.0, 29.034]], "elements": ["F", "F", "F", "F", "F", "F", "F", "Sr", "Sr", "Sr", "Sr", "Sr", "Sr", "Sr", "F", "F", "F", "F", "F", "F", "F", "F", "F", "F", "F", "F", "F", "F", "Sr", "Sr", "Sr", "Sr", "Sr", "Sr", "Sr", "F", "F", "F", "F", "F", "F", "F", "F", "F", "F", "F", "F", "F", "F", "Sr", "Sr", "Sr", "Sr", "Sr", "Sr", "Sr", "F", "F", "F", "F", "F", "F", "F", "Ti", "Ti", "Ti", "Ti", "Ti", "Ti", "Ti", "Ti", "Al", "Al", "Al", "Al", "Al", "Al", "Al", "Al", "Ti", "Ti", "Ti", "Ti", "Ti", "Ti", "Ti", "Ti", "Al", "Al", "Al", "Al", "Al", "Al", "Al", "Al", "Ti", "Ti", "Ti", "Ti", "Ti", "Ti", "Ti", "Ti", "Al", "Al", "Al", "Al", "Al", "Al", "Al", "Al", "Ti", "Ti", "Ti", "Ti", "Ti", "Ti", "Ti", "Ti", "Al", "Al", "Al", "Al", "Al", "Al", "Al", "Al"], "positions_angstrom": [[-10.182, -1.177, 5.5], [-8.144, 2.352, 5.5], [-6.106, -1.177, 5.5], [-12.219, -4.706, 5.5], [-2.031, -1.177, 5.5], [-8.144, -4.706, 5.5], [-14.257, -1.177, 5.5], [-12.222, -2.353, 6.324], [-10.184, 1.176, 6.324], [-8.146, -2.353, 6.324], [-6.109, 1.176, 6.324], [-4.071, -2.353, 6.324], [-10.184, -5.882, 6.324], [-16.297, -2.353, 6.324], [-14.258, -3.529, 7.172], [-12.22, 0.001, 7.172], [-10.183, -3.529, 7.172], [-8.145, 0.001, 7.172], [-6.108, -3.529, 7.172], [-4.07, 0.001, 7.172], [-18.333, -3.529, 7.172], [-12.224, -2.354, 8.812], [-10.187, 1.176, 8.812], [-8.149, -2.354, 8.812], [-6.111, 1.176, 8.812], [-4.074, -2.354, 8.812], [-10.187, -5.883, 8.812], [-16.3, -2.354, 8.812], [-14.264, -3.529, 9.662], [-12.226, -0.0, 9.662], [-10.188, -3.529, 9.662], [-8.151, -0.0, 9.662], [-6.113, -3.529, 9.662], [-4.075, -0.0, 9.662], [0.0, 0.0, 9.662], [-10.122, -1.194, 10.572], [-8.121, 2.335, 10.619], [-6.139, -1.134, 10.59], [-12.21, -4.672, 10.576], [-2.066, -1.208, 10.484], [-8.178, -4.702, 10.558], [-14.274, -1.172, 10.631], [-14.148, -3.596, 12.335], [-12.052, -0.038, 12.219], [-10.194, -3.573, 12.286], [-8.148, 0.048, 12.454], [-6.363, -3.411, 12.258], [-4.079, 0.091, 12.17], [-10.292, 3.531, 12.1], [-10.132, -1.233, 13.007], [-8.133, 2.454, 13.082], [-6.046, -1.162, 13.074], [-12.165, -4.704, 13.089], [-2.091, -1.239, 12.903], [-8.164, -4.792, 13.064], [-14.266, -1.182, 13.104], [-12.08, -2.097, 14.148], [-10.266, 2.414, 14.353], [-8.618, -2.639, 14.314], [-5.674, 1.039, 14.257], [-4.079, -2.385, 13.408], [-10.569, -6.372, 14.278], [-16.307, -2.317, 13.449], [-10.259, 2.69, 16.294], [-12.826, 3.711, 16.262], [-14.378, -0.791, 16.755], [-15.454, 4.538, 16.271], [-16.872, 0.085, 16.654], [-17.954, 5.389, 16.733], [-19.404, 0.945, 16.29], [-22.052, 1.828, 16.181], [-19.972, 3.559, 16.46], [-12.358, 0.961, 16.467], [-24.091, 0.102, 16.503], [-14.869, 1.867, 16.453], [-16.389, -2.554, 16.382], [-17.412, 2.744, 16.596], [-18.906, -1.684, 16.603], [-21.512, -0.775, 16.586], [-21.529, 3.291, 18.825], [-13.876, 0.651, 18.92], [-25.585, -0.214, 18.91], [-16.406, 1.522, 18.928], [-17.938, -2.892, 18.87], [-18.966, 2.419, 18.859], [-20.5, -2.008, 18.875], [-23.053, -1.128, 18.873], [-19.506, 5.058, 18.866], [-11.842, 2.419, 18.763], [-23.512, 1.518, 18.87], [-14.376, 3.305, 18.764], [-15.923, -1.114, 18.924], [-16.911, 4.174, 18.879], [-18.475, -0.226, 18.856], [-21.0, 0.656, 18.789], [-20.994, 4.797, 21.226], [-13.353, 2.15, 21.226], [-25.07, 1.268, 21.226], [-15.9, 3.033, 21.226], [-17.428, -1.379, 21.226], [-18.447, 3.915, 21.226], [-19.976, -0.497, 21.226], [-22.523, 0.386, 21.226], [-18.957, 6.562, 21.226], [-11.316, 3.915, 21.226], [-23.032, 3.033, 21.226], [-13.863, 4.797, 21.226], [-15.391, 0.386, 21.226], [-16.41, 5.68, 21.226], [-17.938, 1.268, 21.226], [-20.485, 2.15, 21.226], [-10.312, 2.696, 23.534], [-12.859, 3.578, 23.534], [-14.387, -0.834, 23.534], [-15.406, 4.46, 23.534], [-16.934, 0.049, 23.534], [-17.953, 5.343, 23.534], [-19.481, 0.931, 23.534], [-22.028, 1.813, 23.534], [-19.99, 3.578, 23.534], [-12.349, 0.931, 23.534], [-24.066, 0.049, 23.534], [-14.896, 1.813, 23.534], [-16.424, -2.598, 23.534], [-17.443, 2.696, 23.534], [-18.972, -1.716, 23.534], [-21.519, -0.834, 23.534]]}, "structure_relaxed_by_DFT": {"cell_angstrom": [[-10.188, 3.529, 0.0], [-8.151, -7.059, 0.0], [0.0, 0.0, 29.034]], "elements": ["F", "F", "F", "F", "F", "F", "F", "Sr", "Sr", "Sr", "Sr", "Sr", "Sr", "Sr", "F", "F", "F", "F", "F", "F", "F", "F", "F", "F", "F", "F", "F", "F", "Sr", "Sr", "Sr", "Sr", "Sr", "Sr", "Sr", "F", "F", "F", "F", "F", "F", "F", "F", "F", "F", "F", "F", "F", "F", "Sr", "Sr", "Sr", "Sr", "Sr", "Sr", "Sr", "F", "F", "F", "F", "F", "F", "F", "Ti", "Ti", "Ti", "Ti", "Ti", "Ti", "Ti", "Ti", "Al", "Al", "Al", "Al", "Al", "Al", "Al", "Al", "Ti", "Ti", "Ti", "Ti", "Ti", "Ti", "Ti", "Ti", "Al", "Al", "Al", "Al", "Al", "Al", "Al", "Al", "Ti", "Ti", "Ti", "Ti", "Ti", "Ti", "Ti", "Ti", "Al", "Al", "Al", "Al", "Al", "Al", "Al", "Al", "Ti", "Ti", "Ti", "Ti", "Ti", "Ti", "Ti", "Ti", "Al", "Al", "Al", "Al", "Al", "Al", "Al", "Al"], "positions_angstrom": [[-10.182, -1.177, 5.5], [-8.144, 2.352, 5.5], [-6.106, -1.177, 5.5], [-12.219, -4.706, 5.5], [-2.031, -1.177, 5.5], [-8.144, -4.706, 5.5], [-14.257, -1.177, 5.5], [-12.222, -2.353, 6.324], [-10.184, 1.176, 6.324], [-8.146, -2.353, 6.324], [-6.109, 1.176, 6.324], [-4.071, -2.353, 6.324], [-10.184, -5.882, 6.324], [-16.297, -2.353, 6.324], [-14.258, -3.529, 7.172], [-12.22, 0.001, 7.172], [-10.183, -3.529, 7.172], [-8.145, 0.001, 7.172], [-6.108, -3.529, 7.172], [-4.07, 0.001, 7.172], [-18.333, -3.529, 7.172], [-12.224, -2.354, 8.812], [-10.187, 1.176, 8.812], [-8.149, -2.354, 8.812], [-6.111, 1.176, 8.812], [-4.074, -2.354, 8.812], [-10.187, -5.883, 8.812], [-16.3, -2.354, 8.812], [-14.264, -3.529, 9.662], [-12.226, 0.0, 9.662], [-10.188, -3.529, 9.662], [-8.151, 0.0, 9.662], [-6.113, -3.529, 9.662], [-4.075, 0.0, 9.662], [0.0, 0.0, 9.662], [-10.125, -1.184, 10.508], [-8.145, 2.362, 10.541], [-6.103, -1.054, 10.448], [-12.21, -4.667, 10.524], [-2.054, -1.218, 10.418], [-8.205, -4.768, 10.428], [-14.217, -1.216, 10.532], [-14.086, -3.627, 12.288], [-11.962, -0.101, 12.192], [-10.191, -3.566, 12.169], [-8.11, 0.186, 12.321], [-7.178, -2.9, 12.015], [-4.048, 0.155, 12.114], [-10.431, 3.521, 12.083], [-9.98, -1.225, 12.936], [-8.167, 2.602, 12.972], [-6.033, -1.084, 12.926], [-12.108, -4.673, 13.068], [-2.204, -1.344, 12.815], [-8.206, -4.785, 12.942], [-14.111, -1.229, 13.031], [-11.98, -2.176, 13.983], [-10.3, 2.11, 14.142], [-8.717, -2.747, 14.317], [-5.696, 1.065, 14.13], [-4.268, -2.539, 12.331], [-10.606, -6.467, 14.201], [-16.252, -2.103, 12.484], [-10.353, 2.525, 16.071], [-12.913, 3.584, 16.121], [-14.488, -0.919, 16.566], [-15.532, 4.459, 16.098], [-16.994, -0.047, 16.488], [-18.041, 5.266, 16.573], [-19.49, 0.817, 16.212], [-22.097, 1.696, 16.016], [-20.055, 3.429, 16.386], [-12.476, 0.821, 16.32], [-24.161, 0.002, 16.391], [-14.974, 1.727, 16.287], [-16.499, -2.695, 16.194], [-17.475, 2.641, 16.483], [-19.002, -1.814, 16.496], [-21.59, -0.894, 16.51], [-21.611, 3.187, 18.69], [-13.958, 0.53, 18.775], [-25.662, -0.315, 18.744], [-16.491, 1.401, 18.791], [-18.016, -3.003, 18.706], [-19.036, 2.313, 18.734], [-20.584, -2.126, 18.766], [-23.133, -1.248, 18.761], [-19.585, 4.949, 18.705], [-11.925, 2.303, 18.585], [-23.589, 1.408, 18.689], [-14.463, 3.182, 18.588], [-16.008, -1.223, 18.747], [-16.988, 4.065, 18.714], [-18.556, -0.342, 18.709], [-21.084, 0.542, 18.645], [-21.063, 4.712, 21.063], [-13.422, 2.065, 21.063], [-25.138, 1.183, 21.063], [-15.969, 2.948, 21.063], [-17.497, -1.464, 21.063], [-18.516, 3.83, 21.063], [-20.044, -0.582, 21.063], [-22.591, 0.301, 21.063], [-19.026, 6.477, 21.063], [-11.384, 3.83, 21.063], [-23.101, 2.948, 21.063], [-13.931, 4.712, 21.063], [-15.46, 0.301, 21.063], [-16.478, 5.595, 21.063], [-18.007, 1.183, 21.063], [-20.554, 2.065, 21.063], [-10.38, 2.611, 23.371], [-12.927, 3.493, 23.371], [-14.456, -0.919, 23.371], [-15.474, 4.375, 23.371], [-17.003, -0.036, 23.371], [-18.022, 5.258, 23.371], [-19.55, 0.846, 23.371], [-22.097, 1.728, 23.371], [-20.059, 3.493, 23.371], [-12.418, 0.846, 23.371], [-24.134, -0.036, 23.371], [-14.965, 1.728, 23.371], [-16.493, -2.683, 23.371], [-17.512, 2.611, 23.371], [-19.04, -1.801, 23.371], [-21.587, -0.919, 23.371]]}, "notes_on_the_results": {"warnings": ["The ceramic's top, from which the height is taken, is at its highest F, and 0.52 Å above the bare face's. Of the atoms in its outer 1 Å, 5 of 7 F have risen by 0.19 to 0.52 Å, 2 of 7 F have sunk by 1.30 to 1.45 Å and 1 of 7 Sr has sunk by 0.17 Å. The rest have kept their heights within 0.1 Å."]}, "run_times": ["search of a film's placings with PET-MAD (127 atoms): 114 s on 16 vCPUs (AMD EPYC).", "r²SCAN+rVV10 relaxation of a slab, 5 runs (63 to 127 atoms): 47 to 956 s each on 16 vCPUs (AMD EPYC, Intel Xeon).", "r²SCAN+rVV10 levels of a slab (127 atoms): 66 s on 16 vCPUs (AMD EPYC)."]}